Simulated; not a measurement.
{"formula": "CaCo3Rh3As4", "space_group": "P-6m2", "property": "magnetocrystalline anisotropy and orbital moments", "method": {"name": "r²SCAN with spin–orbit coupling, in the projected form, by second variation, summed by tetrahedra, without the spins' canting", "program": "dft", "known_error": "On 20 ferromagnetic metals in our tests, given their measured structures and orders, it had the measured easy direction for 16 and the anisotropy constant within a factor of two for 10, but another order can reverse its sign. r²SCAN has no unique form for spins that can tilt. On 60 random magnets with small cells, in the DFT code but with smearing, older PAW data and coarser k-meshes, the spin–orbit part in its multicollinear form, which we trust less, differed from the projected form's by a median of 21%, and had the other sign for 6."}, "notes": ["In the calculated order, spins are parallel out to 2.68 Å, and opposed in all of the Co–Co pairs at 3.76 Å and in 2/3 at 4.33 Å. The real crystal's pattern can be another.", "The anisotropy is for 0 K, and includes the dipolar energy. We haven't tested the orbital moments against measurements.", "An element's sites are numbered as they come in the structure.", "The remaining notes are on the crystal's structure and ground state.", "r²SCAN puts the magnetic metals Cr, Fe and Co too low in energy beside many of their compounds, so one that has been made can seem unstable, most of all where that element is among its competing phases.", "A non-collinear magnetic order, of which none was calculated, may be lower.", "r²SCAN can give a metal moments that are too large, or that the real one lacks, and can choose the wrong order."], "caution": "The crystal's structure or ground state is in some doubt; see the notes after the results.", "structure": {"cell": {"a": 7.01, "c": 3.765}, "sites": [["Ca", "1a", 0, 0, 0], ["Co", "3k", 0.2057, 0.7943, 0.5], ["Rh", "3j", 0.5322, 0.4678, 0], ["As", "1c", "1/3", "2/3", 0], ["As", "3k", 0.8178, 0.1822, 0.5]], "relaxed_in": "r²SCAN", "starting_structure": "a calculated one from the Open Quantum Materials Database"}, "values": {"anisotropy_constant_MJ_per_m3": 0.24, "anisotropy_energy_meV_per_magnetic_atom": 0.08, "easy_axis": "c", "hard_axis": "[120]", "direction_is_clear_of_the_k_point_error": true, "orbital_moments_μB": {"spins along c": {"Co": 0.041, "As2": 0.0}, "spins along a": {"Co": 0.043, "As2": -0.002}}}, "ground_state": {"method": "r²SCAN", "program": "dft", "energy_above_hull_meV_per_atom": 41, "magnetic_order": "antiferromagnetic"}, "notes_on_the_results": {"notes": ["Spin–orbit coupling is added to the collinear state by second variation. In r²SCAN the spin moments within atomic spheres are Co ±1.32; As2 ±0.04 and 0.00 μB.", "The easiest direction is c. Spins along a cost 0.080 meV per magnetic atom more, and along [120], the hardest, 0.100. The barrier between the first two is K = 0.239 MJ/m³, to within about 0.022 from the k-points and how they are summed. The order has less symmetry than the crystal, and this is for the domain whose spins are reversed by the shortest step along [110] and kept by that along a.", "In meV per magnetic atom, the energy along a less that along c is made of +0.084 from spin–orbit coupling in second variation with smearing, +0.008 from removing the smearing and −0.012 from the dipolar fields between the atoms (without a sample's shape). Half the change in each element's spin–orbit energy is Ca +0.001, Co +0.008, Rh +0.054, As +0.017. That splits what two elements cause together equally between them, and would add up to the first part if second order were exact.", "Orbital moments are means over a site's atoms, projected on orthogonalised (Löwdin) atomic orbitals, in second variation, and positive where parallel to the atom's spin.", "The dipolar part is summed over the spin density of the run without spin–orbit coupling. It leaves out each atom's field on itself, taking an atom to be all the points that lie nearest to it.", "In its projected form, r²SCAN sees the spin density only along the direction that is being tested, so a tilt of the spins away from that direction has no exchange field. Symmetry lets the spins cant when they lie along some of these directions. The projected form leaves out the energy of that canting, which can exceed the whole anisotropy, and reverse its sign.", "The finest k-mesh has 1,080 points. The directions' energies are summed on it by tetrahedra, which have no smearing but converge more slowly with the k-mesh. The density, the spin and orbital moments and the elements' shares have a Gaussian smearing of 0.1 eV. The PAW data and the cutoff, of 561 eV, are the defaults of the DFT code.", "The remaining notes are on the crystal's structure and ground state.", "In its magnetic order, a distortion shifts atoms by up to 0.01 Å, which is averaged out in the structure that is given."]}, "run_times": {"this_property": ["r²SCAN single point (22 atoms, 135 k-points, spin-polarised): 81 s on 8 vCPUs (Intel Xeon).", "NumPy and SciPy, dipolar sum over the spin density: 16 s on 8 vCPUs (Intel Xeon).", "r²SCAN single point with force-theorem magnetic anisotropy, continued from the converged state (22 atoms, 135 k-points, 1,080-point k-mesh for the non-self-consistent bands, spin-polarised): 19 min on 8 vCPUs (Intel Xeon).", "Together these used 2.8 vCPU-hours."]}}